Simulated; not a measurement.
{"formula": "Y4MgRu2Ag", "space_group": "R-3m", "property": "optical response and colour of a metal", "method": {"name": "r²SCAN", "program": "dft", "known_error": "In our tests on 21 metals, its reflectance near 633 nm missed the measured one by 4 percentage points in the median, but by 19 to 28 in copper, TiN and AuAl₂, and in an earlier test by 38 in VN."}, "notes": ["The spectrum is that of independent particles, without local fields or spin–orbit coupling. The free electrons' damping isn't calculated, but taken as 0.1 eV. The transitions between bands are smeared by 0.1 eV, and their lifetimes, which would smooth peaks and dips, are left out.", "A reflectance is a flat surface's at normal incidence, and the colour is that of its mirror reflection in daylight. They and ε are means over polarisations. The film is free-standing and has that mean ε, and the sunlight is AM1.5G. The sphere is far smaller than the wavelength, and a value for a range is a mean over photon energy. The dip is the lowest clear local minimum from 390 to 750 nm, and its place is only rough.", "The lowest plasmon is taken as the first energy at which ε₁ rises through zero with an ε₂ under 2, or under 5 if that zero is sharp. The strongest peak of energy loss can lie far higher. Over 8 eV ε₁ often grazes zero, so the plasmon can be many eV wide, and another zero could have counted. Its energy hasn't been tested against measurement."], "values": {"unscreened_plasma_energy_of_free_electrons_eV": 4.21, "least_unscreened_plasma_energy_over_polarisations_eV": 4.08, "polarisation_of_plasmon_and_onset": "none, as they are those of the mean ε", "lowest_plasmon_eV": 10.06, "interband_onset_eV": null, "reflectance_percent": {"450 nm": 45, "550 nm": 49, "633 nm": 48, "650 nm": 50}, "permittivity_at_633_nm": {"ε1": 0.04, "ε2": 15}, "dip_in_reflectance": {"wavelength_nm": 590, "reflectance_percent": 46}, "interband_ε2": {"0.5 eV": 37, "0.75 eV": 33, "1 eV": 26, "1.25 eV": 22, "1.5 eV": 20, "2 eV": 14, "3 eV": 11, "5 eV": 7.0}, "colour_CIELAB": {"L*": 75, "a*": -4, "b*": 3, "C*": 5}, "sunlight_absorbed_by_an_opaque_piece_percent": 45, "daylight_through_a_10_nm_film_percent": 28, "width_of_hyperbolic_range_eV": 0.0, "absorption_of_a_small_sphere_in_water_um2_per_um3": {"400 to 700 nm": 18, "700 to 1350 nm": 6.8}, "mean_interband_ε2_from_800_to_2500_nm": 27}, "structure": {"cell": {"a": 4.982, "c": 24.435}, "sites": [["Y", "6c", 0, 0, 0.1269], ["Y", "6c", 0, 0, 0.3769], ["Mg", "3a", 0, 0, 0], ["Ru", "6c", 0, 0, 0.2523], ["Ag", "3b", 0, 0, 0.5]], "relaxed_in": "r²SCAN", "starting_structure": "a calculated one from the Alexandria database"}, "ground_state": {"method": "r²SCAN", "program": "dft", "energy_above_hull_meV_per_atom": 71, "magnetic_order": "none"}, "notes_on_the_results": {"notes": ["The free electrons' plasma energy is 4.21 eV (4.3 across c and 4.1 along c). The mean ε₁ first rises through zero at 1.96 eV, but with an ε₂ of 15 that is too damped to count as a plasmon. The lowest zero that is sharp, or has little loss, is the plasmon at 10.06 eV.", "The mean ε₂ of the transitions between bands is already over 1 at 0.3 eV, the lowest energy that is looked at, so no onset is given. A clear window, in which it stays under 1 just above the plasmon, is looked for only where the plasmon lies under 5 eV.", "At 633 nm, by axis, ε is −0.29 + 15i across c and 0.68 + 14i along c.", "The absorption of a small sphere of it in water has no strong, clear peak between 0.5 and 5 eV, but rises to 77 μm² per μm³ by 5 eV. The sphere's plasmon needs ε₁ near −3.5 and a small ε₂.", "From 3.25 eV to 3.37 eV, ε₁ is negative for one polarisation and positive for another, and that is the widest of several such stretches. But to count as hyperbolic it has to be larger in size than ε₂ in both, and no such range is 0.05 eV wide. Within that stretch it comes nearest at 3.32 eV, where ε is 0.36 + 12i across c and −0.38 + 12i along c."]}, "run_times": {"this_property": ["r²SCAN single point with independent-particle optics (8 atoms, 392 k-points, 135 bands, k·p interpolation between the k-points): 69 s on 4 vCPUs (AMD EPYC)."]}}